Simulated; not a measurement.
{"formula": "Cs2Ag2ThS4", "space_group": "C2/m", "property": "band gap", "method": {"name": "HSE06, without phonons or spin–orbit coupling, but for the values that name the coupling", "program": "dft", "known_error": "In our tests on 80 compounds of Cu or Ag, HSE06 missed the measured gap by 0.35 eV on average, and was usually too narrow."}, "notes": ["The change that spin–orbit coupling makes to the gap is from HSE06 made self-consistent with it.", "Coordinates of k are in the reciprocal axes of the conventional cell."], "values": {"band_gap_eV": 2.34, "gap_type": "direct", "valence_top_at": "Γ", "conduction_bottom_at": "Γ", "least_direct_gap_eV": 2.34, "band_gap_with_spin_orbit_eV": 2.34, "least_direct_gap_with_spin_orbit_eV": 2.34}, "structure": {"cell": {"a": 15.277, "b": 4.215, "c": 8.156, "beta": 108.83}, "sites": [["Cs", "4i", 0.1378, 0, 0.5664], ["Ag", "4i", 0.3189, 0, 0.017], ["Th", "2a", 0, 0, 0], ["S", "4i", 0.1904, 0, 0.175], ["S", "4i", 0.4858, 0, 0.2227]], "relaxed_in": "r²SCAN+rVV10", "starting_structure": "a calculated one from the Alexandria database"}, "ground_state": {"method": "r²SCAN+rVV10", "program": "dft", "energy_above_hull_meV_per_atom": 0, "band_gap_eV": 1.83, "band_gap_with_spin_orbit_eV": 1.81, "magnetic_order": "none"}, "notes_on_the_results": {"notes": ["The valence bands are as high at the zone-boundary point k = (0, 0, 0.5), to within 0.01 eV."]}, "run_times": {"this_property": ["HSE06 single point with band energies, 2 runs (9 atoms): 12 s (16 k-points, bands at 1 k-point) and 13 s (36 k-points, bands at 2 k-points) on 16 vCPUs (Intel Xeon).", "HSE06+SOC single point with band energies (9 atoms, 16 k-points, bands at 1 k-point): 74 s on 16 vCPUs (Intel Xeon).", "Together these used 26 vCPU-minutes."]}}